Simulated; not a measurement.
{"formula": "CaCoRu2B2", "space_group": "Cmmm", "property": "altermagnetism and spin splitting", "method": {"name": "r²SCAN", "program": "dft", "known_error": "Its classing of a given order agreed with a second analysis for all 137 antiferromagnets in our tests, so it is as sure as the calculated order and structure."}, "notes": ["The remaining notes are on the crystal's structure and ground state.", "r²SCAN puts the magnetic metals Cr, Fe and Co too low in energy beside many of their compounds, so one that has been made can seem unstable, most of all where that element is among its competing phases.", "r²SCAN can give a metal moments that are too large, or that the real one lacks, and can choose the wrong order."], "values": {"is_altermagnet": false, "largest_spin_moment_within_a_sphere_μB": 1.6}, "structure": {"cell": {"a": 5.712, "b": 8.91, "c": 2.968}, "sites": [["Ca", "2a", 0, 0, 0], ["Co", "2c", 0.5, 0, 0.5], ["Ru", "4f", 0.25, 0.25, 0.5], ["B", "4i", 0, 0.3235, 0]], "relaxed_in": "r²SCAN", "starting_structure": "a calculated one, made by putting other elements into a structure from the Materials Project or the Crystallography Open Database and relaxing it with the learned potential PET-OMat"}, "ground_state": {"method": "r²SCAN", "program": "dft", "energy_above_hull_meV_per_atom": 60, "magnetic_order": "antiferromagnetic"}, "notes_on_the_results": {"notes": ["In the calculated order, spins are parallel out to 2.97 Å, and opposed in all of the Co–Co pairs at 5.29 Å and in none at 5.71 Å. The real crystal's pattern can be another.", "It isn't an altermagnet, since a translation takes one spin's atoms to the other's, which makes the two spins' bands the same at every k-point. None of the orders that were searched is one.", "The remaining notes are on the crystal's structure and ground state.", "Against the structure on which the magnetic orders were first compared, the lowest one's relaxation shifts atoms by up to 0.05 Å."]}}